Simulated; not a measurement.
{"formula": "YbTe", "space_group": "Fm-3m", "property": "a first look at the phonon spectrum and its stability", "method": {"name": "harmonic phonons in a learned potential, starting from the crystal as relaxed in r²SCAN+rVV10", "program": "the learned potential PET-OMat", "settings": {"potential": "PET-OMat"}, "run_in": "PET-OMat", "by_quantity": ["standard entropy: PET-OMat, harmonic, on a structure that the potential relaxed and DFT didn't, at 298 K", "heat capacity: PET-OMat, harmonic, at constant volume, on a structure that the potential relaxed and DFT didn't, at 298 K", "highest phonon at Γ without LO–TO splitting: PET-OMat, harmonic, on a structure that the potential relaxed and DFT didn't"], "in_general": "The potential, and not DFT, relaxes the crystal. Force constants come from moving each atom in a supercell. A potential has no electric fields or spins, so the LO–TO splitting is missing. In PET-MAD, 14 of 217 non-magnetic crystals known at room temperature have imaginary modes, and nine in ten of the stable ones' entropies lie within 8% of measured ones (CRC Handbook; Robie and Hemingway, 1995). The potential gives the forces, and no DFT is run. Our own scripts relax the crystal, and find the force constants and frequencies at the calculated wavevectors. phonopy interpolates, and the scripts sum over its modes."}, "notes": ["Dispersion: every mode's frequency in cm⁻¹ along three lines from Γ, in the reciprocal axes of the conventional cell, up to the wave that doubles the primitive cell. A point with * is interpolated."], "values": {"has_no_imaginary_phonon_by_a_learned_potential": true, "lowest_optical_phonon_at_Γ_(negative_if_imaginary)_by_a_learned_potential_in_cm⁻¹": 146, "highest_phonon_at_Γ_without_the_LO_shift_by_a_learned_potential_in_cm⁻¹": 146, "lowest_phonon_among_the_waves_that_double_the_cell_(negative_if_imaginary)_by_a_learned_potential_in_cm⁻¹": 26, "most_imaginary_phonon_(negative_or_0_if_there_is_none)_by_a_learned_potential_in_cm⁻¹": 0, "top_of_the_phonon_spectrum_by_a_learned_potential_in_cm⁻¹": 149, "mean_phonon_frequency_by_a_learned_potential_in_cm⁻¹": 96, "ratio_of_the_lowest_phonon_gap's_upper_edge_to_its_lower_(1_if_there_is_no_gap)_by_a_learned_potential": 1.45, "zero-point_energy_by_a_learned_potential_in_meV_per_atom": 17.9, "vibrational_entropy_at_298_K_by_a_learned_potential_in_J/(K·mol_of_atoms)": 47.9, "harmonic_heat_capacity_at_298_K_by_a_learned_potential_in_J/(K·mol_of_atoms)": 24.4}, "structure": {"cell": {"a": 6.226}, "sites": [["Yb", "4a", 0, 0, 0], ["Te", "4b", 0.5, 0.5, 0.5]], "relaxed_in": "r²SCAN+rVV10", "starting_structure": "a measured one from the Crystallography Open Database"}, "notes_on_the_results": {"notes": ["Harmonic phonons in the learned potential PET-OMat, which learned PBE, from moving each atom in a supercell at least 20 Å across. The potential itself relaxed the crystal, to 27.69 Å³ per atom (8% less than in r²SCAN+rVV10), and every value here is for that structure, which DFT didn't relax. PET-OMat learned Yb at one fixed valence.", "Structure as PET-OMat, and not DFT, relaxed it: {\"group\": \"Fm-3m\", \"cell\": {\"a\": 6.051}, \"sites\": [[\"Yb\", \"4a\", 0, 0, 0], [\"Te\", \"4b\", 0.5, 0.5, 0.5]]} Neighbours: Yb has 6 Te at 3.03 Å [YbTe₆ octahedron]. Te has 6 Yb at 3.03 Å.", "Stability: no mode is imaginary at the wavevectors that were calculated, and the interpolation finds none between them, though it can miss a weak instability to a uniform strain.", "At Γ the optical modes are at 146 (×3) cm⁻¹. The whole spectrum's top is 149 cm⁻¹.", "On the zone's boundary, where a wave doubles the cell, the lowest mode at each point is 26 cm⁻¹ at X and 52 cm⁻¹ at L. The softest has 62% of its kinetic energy on Yb and 38% on Te, and moves the atoms mostly along the wavevector.", "Branches, with each element's share of their kinetic energy: 3 from 0 to 85 cm⁻¹ (76% Yb, 24% Te); 3 from 123 to 149 cm⁻¹ (76% Te, 24% Yb). The gap between them is 38 cm⁻¹ wide, and the frequency of its upper edge is 1.45 times that of its lower edge.", "The mean frequency is 96 cm⁻¹. By element it is 77 for Yb and 115 for Te. At 298 K the root-mean-square displacement along one axis is 0.129 Å for Yb and 0.116 Å for Te.", "The zero-point energy is 17.9 meV per atom, and the vibrational free energy, with it, is −69 meV per atom at 298 K, −249 at 600 K and −548 at 1000 K. At 298 K the entropy is 47.9 and the heat capacity at constant volume 24.4 J/(K·mol of atoms), which is 98% of 3R. These leave out anharmonicity, thermal expansion and any part of the electrons or spins.", "Along (ζ, 0, 0), ζ = 0: 0 (×3), 146 (×3); ζ = 1/4*: 10 (×2), 55, 139, 146 (×2); ζ = 1/2: 26 (×2), 74, 128, 146 (×2); ζ = 3/4*: 31 (×2), 42, 143, 147 (×2); ζ = 1: 26, 30 (×2), 148 (×2), 149.", "Along (ζ, ζ, 0), ζ = 0: as above; ζ = 1/4: 18, 53, 59, 138, 139, 146; ζ = 1/2: 35, 68, 82, 124, 132, 145; ζ = 3/4: 33, 54, 57, 140, 140, 147; ζ = 1: 26, 30 (×2), 148 (×2), 149.", "Along (ζ, ζ, ζ), ζ = 0: as above; ζ = 1/8*: 27 (×2), 34, 144 (×2), 145; ζ = 1/4*: 54 (×2), 64, 138 (×2), 140; ζ = 3/8*: 68, 76 (×2), 128 (×2), 135; ζ = 1/2: 52, 85 (×2), 123 (×2), 135."]}, "run_times": {"this_calculation": ["The learned potential PET-OMat, relaxation, and finite-displacement phonons in a supercell (256 atoms, 12 displacements): 13 s on 4 vCPUs (AMD EPYC).", "phonopy, phonon spectrum and thermal properties from given force constants (2 atoms): 2 s on 4 vCPUs (Intel Xeon).", "phonopy, phonon dispersion from given force constants (2 atoms): 1 s on 4 vCPUs (Intel Xeon).", "Together these used 64 vCPU-seconds."]}}